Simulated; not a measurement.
{"formula": "Rb3KO2", "space_group": "C2/m", "property": "band gap", "method": {"name": "HSE06, without phonons or spin–orbit coupling, but for the values that name the coupling", "program": "dft", "known_error": "In our tests on 150 semiconductors to which it gave 1 to 4 eV, HSE06 missed the measured gap by 0.3 eV on average, and was up to about 1 eV too narrow in ionic ones."}, "notes": ["Coordinates of k are in the reciprocal axes of the conventional cell."], "caution": "The crystal's structure or ground state is in some doubt; see the notes after the results.", "values": {"band_gap_eV": 2.86, "gap_type": "indirect", "valence_top_at": "zone-boundary point k = (0.5, 0.5, −0.5)", "conduction_bottom_at": "Γ", "least_direct_gap_eV": 3.02, "least_direct_gap_at": "Γ", "band_gap_with_spin_orbit_eV": 2.86}, "structure": {"cell": {"a": 15.519, "b": 4.652, "c": 8.122, "beta": 100.35}, "sites": [["Rb", "4i", 0.0588, 0, 0.1916], ["Rb", "4i", 0.1871, 0, 0.5648], ["Rb", "4i", 0.3162, 0, 0.9414], ["K", "4i", 0.4378, 0, 0.3185], ["O", "4i", 0.1247, 0, 0.8677], ["O", "4i", 0.3821, 0, 0.6193]], "relaxed_in": "r²SCAN+rVV10", "starting_structure": "a calculated one from the Alexandria database"}, "ground_state": {"method": "r²SCAN+rVV10", "program": "dft", "energy_above_hull_meV_per_atom": 7, "band_gap_eV": 1.87, "magnetic_order": "none"}, "notes_on_the_results": {"notes": ["Spin–orbit coupling doesn't change the gap in r²SCAN on this structure, and so is taken not to change HSE06's.", "The remaining notes are on the crystal's structure and ground state.", "The crystal's relaxation moved far from the starting structure."]}, "run_times": {"this_property": ["HSE06 single point with band energies (12 atoms, 36 k-points, bands at 3 k-points): 18 s on 16 vCPUs (Intel Xeon).", "r²SCAN single point, 2 runs (12 atoms): 8 s (36 k-points) and 18 s (128 k-points) on 4 vCPUs (Intel Xeon).", "r²SCAN single point with band energies (12 atoms, 36 k-points, bands at 85 k-points): 5 s on 16 vCPUs (AMD EPYC).", "r²SCAN single point with band energies, 2 runs (12 atoms, 36 k-points): 11 s (bands at 15 k-points) and 19 s (bands at 32 k-points) on 4 vCPUs (Intel Xeon).", "r²SCAN+SOC single point with band energies (12 atoms, 36 k-points, with a search for the band edges over many further k-points): 13 s on 16 vCPUs (Intel Xeon).", "Together these used 13 vCPU-minutes.", "Of these, the runs added for a study of the band edges with spin–orbit coupling (methods run: r²SCAN, r²SCAN+SOC) used 8.5 vCPU-minutes.", "A calculation may also rest on runs that weren't added for it."]}}